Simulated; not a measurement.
{"formula": "CsTl2TmCl6", "space_group": "R3", "property": "band gap", "method": {"name": "HSE06, without phonons or spin–orbit coupling, but for the values that name the coupling", "program": "Our DFT code (and our DFT code for the ground state's spin–orbit coupling)", "known_error": "In our tests on ten halides of Tl or Pb, HSE06 without spin–orbit coupling missed the measured gap by 0.3 eV on average, either way."}, "notes": ["HSE06's band edges were sought on its k-mesh, at points where the ground state's bands lie at or near their edges, and where its own levels pointed to a narrower gap. So a place that symmetry doesn't fix is usually taken from those bands, and is only rough.", "Real 4f levels can lie within the gap, and absorb light below it.", "In our tests on five halides of Tl or Pb, HSE06's gap with the coupling was 0.4 to 1.0 eV narrower than the measured one.", "Coordinates of k are in the reciprocal axes of the conventional cell.", "The remaining notes are on the crystal's structure and ground state.", "Tm is calculated as trivalent, with its 4f electrons held in the core, so their moment and levels are left out. Its PAW file is pslibrary's, regenerated with an added f projector that was set by agreement with VASP.", "Tm's empty 4f level may really lie below the conduction band, and narrow the gap."], "caution": "The crystal's structure or ground state is in some doubt; see the notes after the results.", "structure": {"cell": {"a": 7.98, "c": 18.266}, "sites": [["Cs", "3a", 0, 0, 0], ["Tl", "3a", 0, 0, 0.2242], ["Tl", "3a", 0, 0, 0.7477], ["Tm", "3a", 0, 0, 0.525], ["Cl", "9b", 0.0791, 0.3743, 0.1173], ["Cl", "9b", 0.0925, 0.6903, 0.2828]], "relaxed_in": "r²SCAN+rVV10", "starting_structure": "a calculated one from the Alexandria database"}, "values": {"band_gap_eV": 5.23, "gap_type": "indirect", "valence_top_at": "Γ", "conduction_bottom_at": "zone-boundary point k = (0, 0.5, 1)", "least_direct_gap_eV": 5.4, "least_direct_gap_at": "near k = (0.46, −0.45, 1.16)", "band_gap_with_spin_orbit_eV": 4.84, "least_direct_gap_with_spin_orbit_eV": 4.97}, "ground_state": {"method": "r²SCAN+rVV10", "program": "Our DFT code, and our DFT code for spin–orbit coupling", "energy_above_hull_meV_per_atom": 55, "band_gap_eV": 4.62, "band_gap_with_spin_orbit_eV": 4.23, "magnetic_order_without_4f_moments": "none"}, "notes_on_the_results": {"notes": ["The gap with spin–orbit coupling is HSE06's, less the 0.39 eV that the coupling takes from the gap in r²SCAN+rVV10 on this structure. That is only an estimate. The least direct gap with it is estimated in the same way. HSE06 itself wasn't run with the coupling, which the build that ran it can't add with 4f electrons in the core.", "The remaining notes are on the crystal's structure and ground state.", "The crystal's relaxation moved far from the starting structure.", "The earlier builds can't add it with PAW files that hold 4f electrons in the core. The two runs' gaps are 4.22 eV with the coupling and 4.62 eV without it, and the gap that is given adds that change to the ground state's own."]}, "run_times": {"this_property": ["Our DFT code, HSE06 single point with band energies (10 atoms, 16 k-points, bands at 3 k-points): 29 s on 16 vCPUs (AMD EPYC)."]}}